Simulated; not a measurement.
{"formula": "Zr3Mn2Al", "space_group": "P4/mmm", "property": "magnetic moments under pressure", "method": {"name": "r²SCAN, from cells of slightly less and more volume with the shape and atoms relaxed, at 0 K", "program": "dft", "known_error": "In our tests of r²SCAN on three strongly magnetic metals, the net moment's fall with pressure was within 12% of the measured one in two of them, but three times too small in YFe₂, and in 29 crystals whose d ln m/d ln V was 1 or more, another meta-GGA found no magnetic order in half, and typically differed by a factor of two in the rest."}, "notes": ["r²SCAN can give V, Cr or Mn moments that are too large, or that the real metal lacks, and may then make it far too soft. In one test, on ten metals in which a third or more of the atoms were of those elements and had at least 1 μB, three bulk moduli were 24 to 43% below the measured ones, and the rest within 18%.", "The remaining notes are on the crystal's structure and ground state.", "r²SCAN can give a metal moments that are too large, or that the real one lacks, and can choose the wrong order.", "r²SCAN's large moments on Mn made several metals' volumes over 5% too large in our tests."], "caution": "The crystal's structure or ground state is in some doubt; see the notes after the results.", "values": {"log_moment_slope_with_log_volume": 0.84, "hydrostatic_bulk_modulus_GPa": 91.9}, "structure": {"cell": {"a": 3.068, "c": 12.122}, "sites": [["Zr", "1a", 0, 0, 0], ["Zr", "2g", 0, 0, 0.3314], ["Mn", "2h", 0.5, 0.5, 0.1654], ["Al", "1d", 0.5, 0.5, 0.5]], "relaxed_in": "r²SCAN", "starting_structure": "a guess, made by putting other elements into a known structure and scaling its cell"}, "ground_state": {"method": "r²SCAN", "program": "dft", "energy_above_hull_meV_per_atom": 112, "magnetic_order": "antiferromagnetic"}, "notes_on_the_results": {"notes": ["With 2% less and more volume (steps of 0.02 in ln V), and the shape and atoms relaxed, in the same magnetic order, the pressure changes by +1.91 and −1.77 GPa, which is a bulk modulus of 91.9 GPa. Each 1% of volume changes a by 0.34% and c by 0.33%.", "The integral of the spin density's size, which is 1.53 μB per atom, changes by −1.72% when squeezed and by +1.63% when stretched, so d ln m/d ln V is 0.84.", "The remaining notes are on the crystal's structure and ground state.", "The crystal's relaxation moved far from the starting structure."]}, "run_times": {"this_property": ["r²SCAN relaxation in a fixed cell, 5 runs (6 atoms, 768 k-points, spin-polarised): from 10 s (1 step) to 27 s (3 steps) on 16 vCPUs, summing to 91 s."]}}